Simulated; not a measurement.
{"formula": "BN0.964As0.036", "space_group": "P6_3/mmc", "property": "random alloy", "of": {"alloy": "BN1-xAsx", "x": 0.036}, "method": {"name": "r²SCAN+rVV10 on a special quasirandom cell of 112 atoms, at 0 K and without the entropy of mixing; the gap is HSE06's without spin–orbit coupling, self-consistent on one k-point, plus what a dense mesh adds in the end members, and with degenerate band edges averaged", "program": "The DFT code, and icet 4.0 for the arrangement"}, "notes": ["In our tests two codes' mixing energies differed by up to 1.3 meV per atom, which here would be 0.08 eV in the interaction parameter.", "The cell holds only 2 As atoms, so it is a rough stand-in for a random alloy.", "The distances are means over each shared site's 3 nearest atoms in the structure that is given, and leave out any bond that the cell has formed since.", "Our list of phases has no other structure of this formula, so none was compared.", "Coordinates of k are in the reciprocal axes of the conventional cell."], "caution": "Some of these results are doubtful; see the notes after them.", "structure": {"cell": {"a": 2.507, "c": 7.219}, "sites": [["B", "2c", "1/3", "2/3", 0.25], [{"N": 0.964, "As": 0.036}, "2d", "1/3", "2/3", 0.75]], "relaxed_in": "r²SCAN+rVV10", "starting_structure": "one between the relaxed BN and BAs, both begun in the structure of BN, which is a measured one from the Crystallography Open Database"}, "values": {"band_gap_eV": 4.65, "band_gap_with_spin_orbit_eV": 4.65, "gap_type": null, "bowing_at_this_x_eV": null, "end_members_gaps_in_this_structure_eV": {"BN": 5.52, "BAs": 1.01}, "mixing_energy_meV_per_atom": 47.6, "interaction_parameter_eV_per_shared_site": 2.762, "formation_energy_eV_per_atom": -1.299, "density_g_per_cm3": 2.28, "volume_Å3_per_atom": 9.81, "volume_above_vegards_law_percent": 7.6, "mean_lengths_of_the_given_structures_bonds_Å": {"B–N": 1.45, "B–As": 1.96}}, "ground_state": {"method": "r²SCAN+rVV10", "program": "dft", "energy_above_hull_meV_per_atom": 64}, "notes_on_the_results": {"notes": ["The cell didn't keep the structure that is given, since its atoms moved up to 1.1 Å from their sites and the atoms of one kind of site moved 0.17 Å together, so its values are those of a distorted form.", "The valence top has only 9% of its weight near k = (0.33, 0.33, 0.34) and the conduction bottom has only 4% of its weight near k = (0.39, 0.22, 0.03). So the gap is neither direct nor indirect, and may be that of an impurity level within BN's gap.", "The bowing has no value, since a band edge is unlike the end members'. Taken as they stand, the gaps would give 35.73 eV.", "That figure is of the gap from near k = (0.33, 0.33, 0.34) to near k = (0.39, 0.22, 0.03), which is 6.05 eV in BN and 1.21 in BAs.", "Among measured and predicted phases the hull is of BN (P6_3/mmc), B6As (R-3m) and As, and lies 16 meV per atom below the end members in this structure, from which the mixing energy is taken.", "The structure is the supercell's average, in BN's symmetry, and the atoms lie up to 1.14 Å from its sites. A learned potential took the relaxation's first steps, and DFT finished it.", "The formation energy is relative to α-rhombohedral B, N₂ molecules and grey As."], "on_the_method": {"known_error": "In our tests on crystals other than halides to which it gave 4 to 6 eV, HSE06 missed 14 measured band gaps by 0.4 eV on average, nearly always too narrow, and 28 edges of absorption by as much, either way."}}, "run_times": {"this_property": ["r²SCAN+rVV10 single point, 5 runs (4 atoms): from 3 s (224 k-points) to 9 s (147 k-points, spin-polarised) on 4 vCPUs (AMD EPYC), summing to 29 s.", "r²SCAN+rVV10 relaxation, 7 runs (4 atoms): from 7 s (324 k-points, 2 steps) to 24 s (324 k-points, 8 steps) on 4 vCPUs, summing to 84 s.", "r²SCAN+rVV10 relaxation (112 atoms, 2×2×2 k-mesh, 9 steps): 11 min on 16 vCPUs (AMD EPYC).", "r²SCAN+rVV10 single point with band energies, 11 runs (4 atoms): from 2 s (324 k-points, bands at 38 k-points) to 5 s (324 k-points, bands at 62 k-points) on 4 vCPUs, summing to 39 s.", "r²SCAN+rVV10 single point with band energies (112 atoms, 1 k-point, bands at 33 k-points): 3.1 min on 16 vCPUs (Intel Xeon).", "The learned potential PET-MAD, first guess at the structure, which DFT may not use (4 atoms): 9 s on 4 vCPUs (Intel Xeon).", "The learned potential PET-MAD, relaxations of the shaken end members, with the choice of their supercell (112 atoms): 49 s on 4 vCPUs (Intel Xeon).", "HSE06 single point with band energies, 4 runs (4 atoms, bands at 6 k-points): from 10 s (28 k-points) to 68 s (256 k-points) on 16 vCPUs (Intel Xeon), summing to 2.0 min.", "icet and the learned potential PET-MAD, search for a special quasirandom structure, and its relaxation to start DFT from (112 atoms): 5.1 min on 4 vCPUs (AMD EPYC).", "r²SCAN+rVV10+SOC single point with band energies, 2 runs (4 atoms, 28 k-points, bands at 6 k-points): 5 to 13 s each on 4 vCPUs (Intel Xeon).", "HSE06 single point with unfolded bands (112 atoms, 1 k-point, bands at 5 k-points): 8.0 min on 16 vCPUs (Intel Xeon).", "Together these used 6.9 vCPU-hours.", "Its runs, timed or not, include those on its pure end members."]}}